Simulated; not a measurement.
{"formula": "MnCrAsO6", "space_group": "P4_2nm", "property": "lattice thermal conductivity", "of": {"temperature_K": 300}, "method": {"name": "the phonons' Boltzmann equation with three-phonon, four-phonon and isotope scattering but none by spins, and wave-like tunnelling between branches, on forces from r²SCAN+U", "program": "The DFT code, phono3py 4.13 and FourPhonon 1.3, with our own scripts for the force constants", "known_error": "In our test of r²SCAN near 300 K on 44 crystals that are bonded in three dimensions, it lay typically 13% above single crystals' measured values and 50% above polycrystals', and one in ten was off by a factor of 2. None of those was a metal or a magnet, or held hydrogen."}, "notes": ["The conductivity is a mean over directions, for the perfect lattice as it is at 0 K, whether or not that survives to this temperature.", "The force constants were fitted to the forces in 78 randomly displaced supercells, with Born charges found by perturbation theory with PBEsol+U, on the crystal as relaxed in that, with a U of 2.8 eV on Cr and 3.9 eV on Mn.", "The forces are those of the ferrimagnetic state that was calculated, at 0 K. Heat that the spins carry is left out, and so is their scattering of phonons. That scattering would lower the lattice's part, above all where the spins are disordered. In our test at 300 K, MnF₂, MnO and MnTe, and NiO and Fe₂O₃ with a U, came out at 0.7 to 1.4 times their measured conductivities, but Cr₂O₃ at 3.4 times.", "The strongest bonds set the cubic forces' share, which says little of a loosely held atom.", "The carriers' medians are weighted by the heat that each mode carries, and that of the free path needn't be the product of the other two. These medians follow whichever modes still carry the heat, so more scattering can raise them.", "Branches are counted from the lowest at each wavevector.", "The phonons' mesh has 405 wavevectors, and a listed mode's share of the heat is that of all its equivalent wavevectors together. The modes nearest Γ also stand for the longer waves that the mesh misses, so their shares, and those of the lowest frequencies, depend on the mesh.", "Tunnelling between branches is in the conductivity, and is left out of the shares of the heat and of the medians.", "The grains' walls are taken to scatter every phonon. The values by axis within one grain include tunnelling.", "The crystal is taken as perfectly ordered, and any mixing of its elements on one kind of site, as in a solid solution, would usually lower the conductivity, and greatly if their masses differ widely.", "An element's sites are numbered in the order in which the structure lists them.", "The heat capacity and the diffusivity too are the vibrations' alone.", "Wavevectors q are in the reciprocal axes of the conventional cell.", "The remaining notes are on the crystal's structure and ground state.", "In our tests on oxides, the gap in r²SCAN with a U missed measured ones by 0.5 eV on average, and was about as often too wide as too narrow.", "r²SCAN+U can choose the wrong magnetic order, or give one to a crystal that really has none."], "structure": {"cell": {"a": 4.422, "c": 8.652}, "sites": [["Mn", "2a", 0, 0, 0], ["Cr", "2a", 0, 0, 0.3294], ["As", "2a", 0, 0, 0.6639], ["O", "4c", 0.1861, 0.1861, 0.8267], ["O", "4c", 0.1942, 0.1942, 0.5061], ["O", "4c", 0.2041, 0.2041, 0.1601]], "relaxed_in": "r²SCAN+U (U = 1.7 eV on Mn and 1 eV on Cr)", "starting_structure": "a calculated one from the Alexandria database"}, "values": {"conductivity_W_per_m_K": 41, "conductivity_by_axis_W_per_m_K": {"a": 37, "b": 37, "c": 49}, "isotopically_pure_conductivity_W_per_m_K": 42, "conductivity_in_100_nm_grains_W_per_m_K": 20, "conductivity_by_axis_within_one_100_nm_grain_W_per_m_K": {"a": 19, "b": 19, "c": 22}, "frequency_below_which_heat_is_carried_in_100_nm_grains_cm-1": {"50%": 160, "90%": 322}, "percent_of_heat_by_the_lowest_three_branches_in_100_nm_grains": 55, "lattice_thermal_diffusivity_mm2_per_s": 14, "isochoric_heat_capacity_MJ_per_m3_K": 3.0, "heat_carriers": {"median_free_path_nm": 100, "median_speed_km_per_s": 4.6, "median_lifetime_ps": 20, "percent_of_heat_capacity_that_carries_half_the_heat": 1.3}, "frequency_below_which_heat_is_carried_cm-1": {"50%": 120, "90%": 269}, "percent_of_heat_by_frequency_cm-1": {"0 to 50": 9, "50 to 100": 28, "100 to 150": 27, "150 to 200": 18, "200 to 250": 6, "250 to 300": 5, "300 to 350": 3, "over 350": 3}, "percent_of_heat_by_branch": {"1": 32, "2": 18, "3": 21, "4": 4, "5": 5, "6": 4, "7 to 54": 16}, "modes_that_carry_the_most_heat": [{"branch": 3, "at": "q = (1/9, 0, 1/5)", "equivalent_wavevectors": 8, "frequency_cm-1": 101, "speed_km_per_s": 8.8, "lifetime_ps": 34, "percent_of_heat": 4.8}, {"branch": 3, "at": "q = (0, 0, 1/5)", "equivalent_wavevectors": 2, "frequency_cm-1": 73, "speed_km_per_s": 9.4, "lifetime_ps": 100, "percent_of_heat": 4.6}, {"branch": 1, "at": "q = (1/9, 0, 0)", "equivalent_wavevectors": 4, "frequency_cm-1": 44, "speed_km_per_s": 5.2, "lifetime_ps": 110, "percent_of_heat": 3.5}, {"branch": 1, "at": "q = (1/9, 0, 1/5)", "equivalent_wavevectors": 8, "frequency_cm-1": 53, "speed_km_per_s": 4.6, "lifetime_ps": 70, "percent_of_heat": 2.8}, {"branch": 3, "at": "q = (1/9, 0, 0)", "equivalent_wavevectors": 4, "frequency_cm-1": 64, "speed_km_per_s": 7.4, "lifetime_ps": 45, "percent_of_heat": 2.8}, {"branch": 5, "at": "q = (1/9, 0, 2/5)", "equivalent_wavevectors": 8, "frequency_cm-1": 161, "speed_km_per_s": 8.7, "lifetime_ps": 20, "percent_of_heat": 2.1}, {"branch": 1, "at": "q = (1/9, 1/9, 1/5)", "equivalent_wavevectors": 8, "frequency_cm-1": 56, "speed_km_per_s": 4.6, "lifetime_ps": 57, "percent_of_heat": 2.1}, {"branch": 1, "at": "q = (0, 0, 1/5)", "equivalent_wavevectors": 2, "frequency_cm-1": 41, "speed_km_per_s": 5.2, "lifetime_ps": 140, "percent_of_heat": 2.0}], "heat_capacity_weighted_anharmonic_linewidth_percent_of_frequency": 0.65, "cubic_forces_at_classical_thermal_displacements_percent_of_harmonic": 12, "four_phonon_percent_of_heat_carrying_phonons_scattering": 2, "tunnelling_percent_of_conductivity": 1}, "ground_state": {"method": "r²SCAN+U", "program": "dft", "energy_above_hull_meV_per_atom": 1, "magnetic_order": "ferrimagnetic"}, "notes_on_the_results": {"notes": ["The conductivity would be 3% higher without four-phonon scattering, and unchanged in the relaxation-time approximation.", "Our own correction for the longest sound waves, which phono3py's mesh samples poorly, gives 13% of the conductivity.", "By the fitted force constants, the lowest optical mode at Γ is 131 cm⁻¹, moving the atoms mostly perpendicular to c, with 100% of its kinetic energy on O (40% on O3 and 33% on O2); and the lowest mode of the waves that double the cell, at Z, is 94 cm⁻¹, moving the atoms mostly perpendicular to c, with 32% of its kinetic energy on As, 31% on O (12% on O2 and 10% on O3), 20% on Mn and 17% on Cr. A mode can be low because its atoms are heavy, so these shares needn't show which atom is held most loosely.", "A separate calculation of its harmonic spectrum, by frozen waves, found no imaginary mode at its own wavevectors."]}, "run_times": {"this_property": ["Drawing of randomly displaced supercells: 2 s on 4 vCPUs (AMD EPYC).", "r²SCAN+U single point, 82 runs (spin-polarised): from 21 s (54 atoms, 12 k-points) to 2.2 min (90 atoms, 3×3×3 k-mesh) on 16 vCPUs (AMD EPYC), summing to 52 min.", "PBEsol+U single point, 14 runs (18 atoms, spin-polarised): from 10 s (36 k-points, light settings) to 38 s (216 k-points) on 4 vCPUs (AMD EPYC), summing to 4.3 min.", "PBEsol+U search for the lowest filling of the orbitals, 2 runs (18 atoms, 18 k-points, spin-polarised, light settings): 10 to 11 s each on 4 vCPUs (AMD EPYC).", "PBEsol+U relaxation (18 atoms, 100 k-points, spin-polarised, 6 steps): 15 s on 16 vCPUs (AMD EPYC).", "PBEsol+U single point with band energies (18 atoms, 216 k-points, bands at 92 k-points, spin-polarised): 20 s on 16 vCPUs (AMD EPYC).", "PBEsol+U single point with band energies, 2 runs (18 atoms, 216 k-points, spin-polarised): 34 s (bands at 11 k-points) and 37 s (bands at 12 k-points) on 4 vCPUs (AMD EPYC).", "PBEsol+U DFPT permittivity and Born charges with their ground state (18 atoms, 128 k-points, 432-point k-mesh for the density and further k-points of its own for the field's response, spin-polarised): 86 s on 16 vCPUs (AMD EPYC).", "phono3py and FourPhonon, phonon Boltzmann transport with three-phonon scattering and randomly sampled four-phonon processes, after a fit of force constants to given forces (18 atoms, 405 three-phonon q-points): 2.1 min on 16 vCPUs (AMD EPYC).", "Together these used 15 vCPU-hours."]}}